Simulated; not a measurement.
{"formula": "NiBr2", "space_group": "R-3m", "property": "lattice thermal conductivity", "of": {"temperature_K": 600}, "method": {"name": "the phonons' Boltzmann equation with three-phonon, four-phonon and isotope scattering but none by spins, and wave-like tunnelling between branches, on forces from r²SCAN+U+rVV10", "program": "The DFT code, phono3py 4.13 and FourPhonon 1.3, with our own scripts for the force constants", "known_error": "In our test of r²SCAN+rVV10 near 300 K on 14 crystals of layers or chains, and none of molecules, it was typically a factor of 1.4 from the measured value, and mostly too high. None of those was a metal or a magnet, or held hydrogen."}, "notes": ["The conductivity is a mean over directions, for the perfect lattice as it is at 0 K, whether or not that survives to this temperature.", "The force constants were fitted to the forces in 92 randomly displaced supercells, with Born charges found by perturbation theory with PBEsol+U, on the crystal as relaxed in that, with a U of 6.2 eV on Ni.", "Across weak bonds the value is the least sure: in three layered crystals, other random supercells moved it by 11 to 24%, and the ratio of the best direction to the worst by up to 37%.", "The forces are those of the antiferromagnetic state that was calculated, at 0 K. Heat that the spins carry is left out, and so is their scattering of phonons. That scattering would lower the lattice's part, above all where the spins are disordered. In our test at 300 K, MnF₂, MnO and MnTe, and NiO and Fe₂O₃ with a U, came out at 0.7 to 1.4 times their measured conductivities, but Cr₂O₃ at 3.4 times.", "The strongest bonds set the cubic forces' share, which says little of a loosely held atom.", "The carriers' medians are weighted by the heat that each mode carries, and that of the free path needn't be the product of the other two. These medians follow whichever modes still carry the heat, so more scattering can raise them.", "The carriers' speed along a direction is only its part that way, and the figures that name no direction are of the mean.", "Branches are counted from the lowest at each wavevector.", "The phonons' mesh has 6,615 wavevectors, and a listed mode's share of the heat is that of all its equivalent wavevectors together. The modes nearest Γ also stand for the longer waves that the mesh misses, so their shares, and those of the lowest frequencies, depend on the mesh. The four-phonon rates are sampled at random, so the lifetime and share of a mode that is scattered mostly that way can be far off.", "Tunnelling between branches is in the conductivity, and is left out of the shares of the heat and of the medians.", "The grains' walls are taken to scatter every phonon. The values by axis within one grain include tunnelling.", "The heat capacity and the diffusivity too are the vibrations' alone.", "Wavevectors q are in the reciprocal axes of the conventional cell.", "The remaining notes are on the crystal's structure and ground state.", "In our tests on five chlorides and bromides, the gap in r²SCAN with a U was up to 1.5 eV too narrow.", "r²SCAN+U+rVV10 can choose the wrong magnetic order, or give one to a crystal that really has none."], "caution": "Some of these results are doubtful; see the notes after them.", "values": {"conductivity_W_per_m_K": 3.2, "conductivity_by_axis_W_per_m_K": {"a": 4.6, "b": 4.6, "c": 0.49}, "isotopically_pure_conductivity_W_per_m_K": 3.3, "conductivity_in_100_nm_grains_W_per_m_K": 2.8, "conductivity_by_axis_within_one_100_nm_grain_W_per_m_K": {"a": 4.0, "b": 4.0, "c": 0.37}, "frequency_below_which_heat_is_carried_in_100_nm_grains_cm-1": {"50%": 72, "90%": 116}, "percent_of_heat_by_the_lowest_three_branches_in_100_nm_grains": 90, "lattice_thermal_diffusivity_mm2_per_s": 1.9, "isochoric_heat_capacity_MJ_per_m3_K": 1.73, "heat_carriers": {"median_free_path_nm": 9.7, "median_speed_km_per_s": 2.2, "median_lifetime_ps": 4.1, "percent_of_heat_capacity_that_carries_half_the_heat": 6.0}, "heat_carriers_along_the_best_direction": {"median_speed_km_per_s": 1.8, "median_lifetime_ps": 4.0, "percent_of_heat_capacity_that_carries_half_the_heat": 4.0}, "heat_carriers_along_the_worst_direction": {"median_speed_km_per_s": 1.2, "median_lifetime_ps": 13, "percent_of_heat_capacity_that_carries_half_the_heat": 0.22}, "frequency_below_which_heat_is_carried_cm-1": {"50%": 69, "90%": 113}, "percent_of_heat_by_frequency_cm-1": {"0 to 20": 6, "20 to 40": 18, "40 to 60": 17, "60 to 80": 22, "80 to 100": 19, "100 to 120": 10, "120 to 140": 4, "over 140": 3}, "percent_of_heat_by_branch": {"1": 27, "2": 30, "3": 33, "4": 3, "5": 3, "6": 0, "7 to 9": 2}, "modes_that_carry_the_most_heat": [{"branch": 3, "at": "q = (1/21, 0, 0)", "equivalent_wavevectors": 6, "frequency_cm-1": 21, "speed_km_per_s": 4.2, "lifetime_ps": 26, "percent_of_heat": 1.6}, {"branch": 3, "at": "q = (0, 1/21, 1/5)", "equivalent_wavevectors": 6, "frequency_cm-1": 22, "speed_km_per_s": 4.1, "lifetime_ps": 25, "percent_of_heat": 1.2}, {"branch": 2, "at": "q = (1/21, 0, 0)", "equivalent_wavevectors": 6, "frequency_cm-1": 13, "speed_km_per_s": 2.5, "lifetime_ps": 50, "percent_of_heat": 1.1}, {"branch": 3, "at": "q = (1/21, 0, 1/5)", "equivalent_wavevectors": 6, "frequency_cm-1": 21, "speed_km_per_s": 4.1, "lifetime_ps": 24, "percent_of_heat": 1.1}, {"branch": 2, "at": "q = (1/21, 0, 1/5)", "equivalent_wavevectors": 6, "frequency_cm-1": 14, "speed_km_per_s": 2.5, "lifetime_ps": 41, "percent_of_heat": 0.7}, {"branch": 2, "at": "q = (0, 1/21, 1/5)", "equivalent_wavevectors": 6, "frequency_cm-1": 13, "speed_km_per_s": 2.4, "lifetime_ps": 42, "percent_of_heat": 0.7}, {"branch": 3, "at": "q = (0, 0, 1/5)", "equivalent_wavevectors": 2, "frequency_cm-1": 9, "speed_km_per_s": 2.3, "lifetime_ps": 140, "percent_of_heat": 0.7}, {"branch": 3, "at": "q = (0, 1/21, 2/5)", "equivalent_wavevectors": 6, "frequency_cm-1": 24, "speed_km_per_s": 3.7, "lifetime_ps": 19, "percent_of_heat": 0.6}], "heat_capacity_weighted_anharmonic_linewidth_percent_of_frequency": 3.5, "that_linewidth_without_four_phonon_scattering_percent": 1.9, "cubic_forces_at_classical_thermal_displacements_percent_of_harmonic": 27, "four_phonon_percent_of_heat_carrying_phonons_scattering": 16, "tunnelling_percent_of_conductivity": 3}, "structure": {"cell": {"a": 3.658, "c": 18.377}, "sites": [["Ni", "3a", 0, 0, 0], ["Br", "6c", 0, 0, 0.2554]], "relaxed_in": "r²SCAN+U+rVV10 (U = 2.4 eV on Ni)", "starting_structure": "a measured one from the Crystallography Open Database"}, "ground_state": {"method": "r²SCAN+U+rVV10", "program": "dft", "energy_above_hull_meV_per_atom": 0, "magnetic_order": "antiferromagnetic"}, "notes_on_the_results": {"notes": ["The conductivity would be 26% higher without four-phonon scattering, and 5% lower in the relaxation-time approximation.", "Our own correction for the longest sound waves, which phono3py's mesh samples poorly, gives 3% of the conductivity.", "By the fitted force constants, the lowest optical mode at Γ is 106 cm⁻¹, moving the atoms mostly perpendicular to c, with 100% of its kinetic energy on Br; and the lowest mode of the waves that double the cell, at q = (0, 0, 3/2), is 20 cm⁻¹, moving the atoms mostly perpendicular to c, with 72% of its kinetic energy on Br and 28% on Ni. Under 40 cm⁻¹ the fit can be off by tens of cm⁻¹, and can hide a weak instability. A mode can be low because its atoms are heavy, so these shares needn't show which atom is held most loosely.", "A separate calculation of its harmonic spectrum, by frozen waves, found no imaginary mode at its own wavevectors."]}, "run_times": {"this_property": ["Drawing of randomly displaced supercells: 1 s on 4 vCPUs (AMD EPYC).", "r²SCAN+U+rVV10 single point, 86 runs (spin-polarised): from 10 s (18 atoms, 4 k-points) to 29 s (30 atoms, 4 k-points) on 4 vCPUs (AMD EPYC), summing to 28 min.", "r²SCAN+U+rVV10 single point, 10 runs (spin-polarised): from 8 s (18 atoms, 18 k-points) to 18 s (30 atoms, 12 k-points) on 16 vCPUs (AMD EPYC), summing to 1.9 min.", "PBEsol+U single point (6 atoms, 100 k-points, spin-polarised): 7 s on 4 vCPUs (AMD EPYC).", "PBEsol+U relaxation, 2 runs (6 atoms, spin-polarised): 11 s (256 k-points, 2 steps) and 12 s (100 k-points, 7 steps) on 4 vCPUs (AMD EPYC).", "PBEsol+U single point with band energies, 3 runs (6 atoms, 256 k-points, spin-polarised): from 11 s (bands at 26 k-points) to 13 s (bands at 47 k-points) on 4 vCPUs (AMD EPYC), summing to 36 s.", "PBEsol+U DFPT permittivity and Born charges with their ground state (6 atoms, 121 k-points, further k-points of its own for the field's response, spin-polarised): 17 s on 16 vCPUs (AMD EPYC).", "phono3py and FourPhonon, phonon Boltzmann transport with three-phonon scattering and randomly sampled four-phonon processes, after a fit of force constants to given forces (3 atoms, 6,615 three-phonon q-points): 4.8 min on 16 vCPUs (Intel Xeon).", "Together these used 3.8 vCPU-hours."]}}